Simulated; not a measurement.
{"formula": "BaMg4Ag2", "space_group": "P4_2/mnm", "property": "relaxed structure and formation energy", "method": {"name": "r²SCAN", "program": "dft", "known_error": "On alloys and other crystals with few anions or none in our tests, it missed measured formation enthalpies by 0.05 eV per atom and volumes by 1.5% on average. Its competing phases and elements may have used any of our builds. Put on one zero, their energies agreed within 0.13 meV per atom in nine of ten, but about one magnetic run in fifty ended in another state."}, "notes": ["A learned potential took the relaxation's first steps, and DFT finished it. No distortion of lower symmetry was looked for, except any that an order of spins or orbitals brings, so the crystal may be unstable against one.", "The hull is built from a list of measured and predicted phases of these elements, in the same method. Most of those were relaxed by a learned potential and then loosely by DFT, which in a few left the potential's cell as it was.", "In our tests the cohesive energies of 22 transition metals missed by 0.4 eV per atom on average, and a compound carries its elements' errors in proportion.", "The states at the Fermi level are averaged over about 0.1 eV.", "The formation energy is relative to bcc Ba, hcp Mg and fcc Ag.", "Our list of phases has no other structure of this formula, so none was compared."], "values": {"formation_energy_eV_per_atom": -0.192, "energy_above_hull_meV_per_atom": 0, "cohesive_energy_eV_per_atom": 2.28, "band_gap_eV": 0.0, "states_at_fermi_level_per_eV_per_atom": 0.51, "unenhanced_sommerfeld_coefficient_mJ_per_K2_per_mol_of_atoms": 1.21, "density_g_per_cm3": 4.29, "volume_Å3_per_atom": 24.91, "magnetic_order": "none", "dimensions_of_bonding": 3, "is_polar": false, "nearest_neighbours_Å": {"Mg–Ag": 2.88, "Ba–Ag": 3.36}, "neighbours": {"Ba": "6 Ag (2 at 3.36 and 4 at 3.60 Å) and 12 Mg (4 at 3.79 and 8 at 3.86 Å)", "Mg": "3 Ag (1 at 2.88 and 2 at 2.91 Å), 6 Mg (1 at 3.09, 1 at 3.11 and 4 at 3.21 Å) and 3 Ba (1 at 3.79 and 2 at 3.86 Å)", "Ag": "6 Mg (2 at 2.88 and 4 at 2.91 Å) and 3 Ba (1 at 3.36 and 2 at 3.60 Å)"}, "lowest_mixture_of_other_formulas": [{"formula": "BaMg2Ag", "space_group": "Cmcm", "share_of_atoms": 0.476, "formation_energy_eV_per_atom": -0.19, "structure_is_from": "Alexandria"}, {"formula": "BaMg9Ag2", "space_group": "I4_1/amd", "share_of_atoms": 0.286, "formation_energy_eV_per_atom": -0.14, "structure_is_from": "Alexandria"}, {"formula": "MgAg", "space_group": "Pm-3m", "share_of_atoms": 0.238, "formation_energy_eV_per_atom": -0.211, "structure_is_from": "the Materials Project"}], "energy_above_that_mixture_meV_per_atom": -11}, "structure": {"cell": {"a": 8.608, "c": 4.705}, "sites": [["Ba", "2a", 0, 0, 0], ["Mg", "8i", 0.156, 0.5884, 0], ["Ag", "4f", 0.2759, 0.2759, 0]], "relaxed_in": "r²SCAN", "before_relaxation": {"source": "a calculated one from the Alexandria database", "space_group": "P4_2/mnm", "cell": {"a": 8.796, "c": 4.59}, "sites": [["Ba", "2a", 0, 0, 0], ["Mg", "8i", 0.1579, 0.5869, 0], ["Ag", "4f", 0.2794, 0.2794, 0]]}}, "notes_on_the_results": {"notes": ["The relaxed crystal is itself among the listed phases, one from Alexandria.", "No moments survive from a start with parallel spins."]}, "run_times": {"relaxation_and_ground_state": ["The learned potential PET-MAD, first guess at the structure, which DFT may not use (14 atoms): 19 s on 4 vCPUs (AMD EPYC).", "r²SCAN single point, 4 runs (14 atoms): from 16 s (90 k-points, light settings) to 31 s (90 k-points, spin-polarised, light settings) on 4 vCPUs (AMD EPYC), summing to 90 s.", "r²SCAN relaxation, 2 runs (14 atoms, 6 steps): 14 s (108 k-points) and 22 s (252 k-points) on 16 vCPUs (AMD EPYC).", "r²SCAN single point with band energies (14 atoms, 160 k-points, bands at 88 k-points): 16 s on 16 vCPUs (AMD EPYC).", "Together these used 21 vCPU-minutes."]}}